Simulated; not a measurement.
{"formula": "Sr2InGaO5", "space_group": "Cmc2_1", "property": "lattice thermal conductivity", "of": {"temperature_K": 300}, "method": {"name": "the phonons' Boltzmann equation with three-phonon, four-phonon and isotope scattering, and wave-like tunnelling between branches, on forces from r²SCAN", "program": "The DFT code, phono3py 4.13 and FourPhonon 1.3, with our own scripts for the force constants", "known_error": "In our test of r²SCAN near 300 K on 44 crystals that are bonded in three dimensions, it lay typically 13% above single crystals' measured values and 50% above polycrystals', and one in ten was off by a factor of 2."}, "notes": ["The crystal is taken as perfectly ordered, and any mixing of its elements on one kind of site, as in a solid solution, would usually lower the conductivity, and greatly if their masses differ widely.", "The conductivity is a mean over directions, for the perfect lattice as it is at 0 K, whether or not that survives to this temperature.", "The force constants were fitted to the forces in 78 randomly displaced supercells, with Born charges found by perturbation theory with r²SCAN.", "The strongest bonds set the cubic forces' share, which says little of a loosely held atom.", "The carriers' medians are weighted by the heat that each mode carries, and that of the free path needn't be the product of the other two. These medians follow whichever modes still carry the heat, so more scattering can raise them.", "The carriers' speed along a direction is only its part that way, and the figures that name no direction are of the mean.", "Branches are counted from the lowest at each wavevector.", "The phonons' mesh has 390 wavevectors, and a listed mode's share of the heat is that of all its equivalent wavevectors together. The modes nearest Γ also stand for the longer waves that the mesh misses, so their shares, and those of the lowest frequencies, depend on the mesh.", "Tunnelling between branches is in the conductivity, and is left out of the shares of the heat and of the medians.", "An element's sites are numbered in the order in which the structure lists them.", "Wavevectors q are in the reciprocal axes of the conventional cell.", "The remaining notes are on the crystal's structure and ground state.", "The gap in r²SCAN is typically 20 to 30% too narrow, by our tests."], "structure": {"cell": {"a": 3.286, "b": 14.198, "c": 10.529}, "sites": [["Sr", "4a", 0, 0.1184, 0], ["Sr", "4a", 0, 0.1324, 0.4251], ["In", "4a", 0, 0.2177, 0.7047], ["Ga", "4a", 0, 0.4948, 0.2376], ["O", "4a", 0, 0.0539, 0.6758], ["O", "4a", 0, 0.2868, 0.0685], ["O", "4a", 0, 0.2955, 0.3385], ["O", "4a", 0, 0.3764, 0.6962], ["O", "4a", 0, 0.5002, 0.9121]], "relaxed_in": "r²SCAN", "starting_structure": "a calculated one from the Alexandria database"}, "values": {"conductivity_W_per_m_K": 4.8, "conductivity_by_axis_W_per_m_K": {"a": 7.6, "b": 3.6, "c": 3.3}, "isotopically_pure_conductivity_W_per_m_K": 4.9, "conductivity_in_100_nm_grains_W_per_m_K": 3.5, "conductivity_by_axis_within_one_100_nm_grain_W_per_m_K": {"a": 5.8, "b": 2.4, "c": 2.4}, "frequency_below_which_heat_is_carried_in_100_nm_grains_cm-1": {"50%": 93, "90%": 210}, "percent_of_heat_by_the_lowest_three_branches_in_100_nm_grains": 40, "lattice_thermal_diffusivity_mm2_per_s": 1.9, "isochoric_heat_capacity_MJ_per_m3_K": 2.5, "heat_carriers": {"median_free_path_nm": 25, "median_speed_km_per_s": 2.7, "median_lifetime_ps": 8.0, "percent_of_heat_capacity_that_carries_half_the_heat": 1.0}, "heat_carriers_along_the_best_direction": {"median_speed_km_per_s": 2.1, "median_lifetime_ps": 5.1, "percent_of_heat_capacity_that_carries_half_the_heat": 1.5}, "heat_carriers_along_the_worst_direction": {"median_speed_km_per_s": 1.8, "median_lifetime_ps": 9.1, "percent_of_heat_capacity_that_carries_half_the_heat": 0.48}, "frequency_below_which_heat_is_carried_cm-1": {"50%": 65, "90%": 184}, "percent_of_heat_by_frequency_cm-1": {"0 to 25": 6, "25 to 50": 26, "50 to 75": 24, "75 to 100": 9, "100 to 125": 11, "125 to 150": 7, "150 to 175": 6, "175 to 200": 3, "200 to 225": 2, "225 to 250": 1, "over 250": 5}, "percent_of_heat_by_branch": {"1": 15, "2": 25, "3": 13, "4": 5, "5": 5, "6": 3, "7 to 54": 33}, "modes_that_carry_the_most_heat": [{"branch": 3, "at": "q = (1/13, 0, 0)", "equivalent_wavevectors": 2, "frequency_cm-1": 51, "speed_km_per_s": 6.2, "lifetime_ps": 27, "percent_of_heat": 4.2}, {"branch": 2, "at": "q = (0, 1/3, 0)", "equivalent_wavevectors": 2, "frequency_cm-1": 26, "speed_km_per_s": 3.3, "lifetime_ps": 71, "percent_of_heat": 3.0}, {"branch": 2, "at": "q = (1/13, 0, 0)", "equivalent_wavevectors": 2, "frequency_cm-1": 26, "speed_km_per_s": 3.4, "lifetime_ps": 66, "percent_of_heat": 2.9}, {"branch": 2, "at": "q = (0, 0, 1/5)", "equivalent_wavevectors": 2, "frequency_cm-1": 19, "speed_km_per_s": 3.0, "lifetime_ps": 86, "percent_of_heat": 2.2}, {"branch": 2, "at": "q = (1/13, 1/3, 1/5)", "equivalent_wavevectors": 8, "frequency_cm-1": 43, "speed_km_per_s": 3.2, "lifetime_ps": 20, "percent_of_heat": 2.2}, {"branch": 2, "at": "q = (1/13, 0, 1/5)", "equivalent_wavevectors": 4, "frequency_cm-1": 32, "speed_km_per_s": 3.1, "lifetime_ps": 37, "percent_of_heat": 2.2}, {"branch": 3, "at": "q = (1/13, 0, 1/5)", "equivalent_wavevectors": 4, "frequency_cm-1": 57, "speed_km_per_s": 5.3, "lifetime_ps": 11, "percent_of_heat": 1.9}, {"branch": 1, "at": "q = (0, 1/3, 0)", "equivalent_wavevectors": 2, "frequency_cm-1": 24, "speed_km_per_s": 2.9, "lifetime_ps": 57, "percent_of_heat": 1.9}], "heat_capacity_weighted_anharmonic_linewidth_percent_of_frequency": 2.1, "cubic_forces_at_classical_thermal_displacements_percent_of_harmonic": 18, "four_phonon_percent_of_heat_carrying_phonons_scattering": 8, "tunnelling_percent_of_conductivity": 7}, "ground_state": {"method": "r²SCAN", "program": "dft", "energy_above_hull_meV_per_atom": 21, "magnetic_order": "none"}, "notes_on_the_results": {"notes": ["The conductivity would be 9% higher without four-phonon scattering, and 1% lower in the relaxation-time approximation.", "Our own correction for the longest sound waves, which phono3py's mesh samples poorly, gives 14% of the conductivity.", "The grains' walls are taken to scatter every phonon. The conductivity in grains includes 0.34 W/(m K) of tunnelling, which was calculated again with the walls' scattering added to the modes' widths. The values by axis within one grain include tunnelling.", "Tunnelling isn't calculated again for the mean values without four-phonon scattering and with one isotope of each element, but is held at 0.34 W/(m K).", "By the fitted force constants, the lowest optical mode at Γ is 64 cm⁻¹, with 52% of its kinetic energy on Sr (34% on Sr2 and 18% on Sr1), 31% on In and 12% on O; and the lowest mode of the waves that double the cell, at q = (0, 0, 1/2), is 46 cm⁻¹, moving the atoms mostly along b, with 42% of its kinetic energy on Sr (25% on Sr2 and 17% on Sr1), 30% on In, 17% on O and 12% on Ga. A mode can be low because its atoms are heavy, so these shares needn't show which atom is held most loosely.", "A separate calculation of its harmonic spectrum, by frozen waves, found no imaginary mode at its own wavevectors."]}, "run_times": {"this_property": ["Drawing of randomly displaced supercells: 2 s on 4 vCPUs (AMD EPYC).", "r²SCAN single point, 18 runs: from 10 s to 22 s (both of those: 90 atoms, 2 k-points) on 4 vCPUs, summing to 5.4 min.", "r²SCAN single point, 64 runs: from 4 s (54 atoms, 2×2×2 k-mesh) to 47 s (90 atoms, 2×2×2 k-mesh) on 16 vCPUs, summing to 13 min.", "r²SCAN DFPT permittivity and Born charges with their ground state (18 atoms, 81 k-points, further k-points of its own for the field's response): 18 s on 16 vCPUs (AMD EPYC).", "phono3py and FourPhonon, phonon Boltzmann transport with three-phonon scattering and randomly sampled four-phonon processes, after a fit of force constants to given forces (18 atoms, 390 three-phonon q-points): 3.9 min on 16 vCPUs (AMD EPYC).", "Together these used 5.0 vCPU-hours."]}}